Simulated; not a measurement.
{"formula": "ThOTe", "space_group": "P4/nmm", "property": "a U for most anions' p and metals' d shells, and the gap", "method": {"name": "ACBN0, starting from the crystal as relaxed in r²SCAN", "program": "Octopus 16.4; Quantum ESPRESSO 7.5", "run_in": "PBEsol+U by ACBN0", "as_run": ["Octopus calculated a U, less its J, for each shell below, from its own orbitals and occupations by ACBN0, self-consistently in PBEsol, without spin or spin–orbit coupling and with no atom moved."], "in_general": "ACBN0 gives most anions' p shells and most metals' filled or filling d shells a U, from their Hartree–Fock energy, self-consistently in PBEsol without spin–orbit coupling. Its orbitals aren't orthogonalised, which can change gaps by 1 eV. A magnet starts from its ground state's order, and its orbitals' states aren't searched. On 67 crystals, four magnetic, our tests missed measured gaps by 0.5 eV on average, and by up to 2.4. Octopus calculates the U's and the bands, and Quantum ESPRESSO checks the gap with the same U's. Our own scripts read the gaps from them."}, "notes": ["Octopus calculated a U, less its J, for each shell below, from its own orbitals and occupations by ACBN0, self-consistently in PBEsol, without spin or spin–orbit coupling and with no atom moved.", "The band edges were sought on the k-mesh, and at the ground state's own edges and nearest valleys.", "The pseudopotential of Th was made with PBE."], "values": {"band_gap_by_ACBN0_in_eV": null, "mean_U_of_the_most_electronegative_anion's_p_shell_by_ACBN0_in_eV": null}, "structure": {"origin_choice": 2, "cell": {"a": 4.041, "c": 8.969}, "sites": [["Th", "2c", 0.25, 0.25, 0.1466], ["O", "2a", 0.75, 0.25, 0], ["Te", "2c", 0.25, 0.25, 0.6724]], "relaxed_in": "r²SCAN", "starting_structure": "a measured one from the Crystallography Open Database"}, "notes_on_the_results": {"notes": ["Warning: ACBN0 is not settled, since Quantum ESPRESSO, with the same U's, gives a gap of 1.08 eV, which is 0.3 eV from Octopus's result. So the values below may be far off, and don't count as results.", "Hubbard U: O 2p 5.28 and Te 5p 2.81 eV. No other shell gets one. A state counts towards a U by its share on that shell, so the U is smaller, often by half, where the shell's band mixes with another.", "Band gap: those U's give 1.37 eV. It is direct. In plain PBEsol, on the same structure, the gap is 0.95 eV.", "The norm-conserving pseudopotential of Th is in-house."]}, "run_times": {"this_calculation": ["Octopus, PBEsol ACBN0 self-consistent DFT+U ground state with a second run without U (6 atoms, 32 k-points, 24×24×54 real-space grid): 6.4 min on 16 vCPUs (Intel Xeon)."]}}